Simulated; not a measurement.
{"formula": "Cu3VSe4", "space_group": "P-43m", "property": "Pockels effect", "method": {"name": "r²SCAN perturbation theory for χ⁽²⁾, the Raman tensors, the Born charges and the vibrations at Γ, in a clamped cell at 0 K and at low optical frequency", "program": "The DFT code, with our own scripts for combining those by Veithen, Gonze and Ghosez's formula", "known_error": "In our tests on three crystals whose gaps in r²SCAN are under 1.5 eV, CdSe's r was 0.9 times the measured one, GaAs's 1.4 times, and CuCl's had the wrong sign."}, "notes": ["r is in Voigt's notation, with x, y and z along a, b and c. Symmetry gives the entries that aren't listed, and all change sign in the inverted crystal.", "Each largest value is over all polarisations of the light and directions of the field. The field's sense, which isn't given, is the one that makes r positive, and its parts' signs follow that.", "A field E changes the refractive index n by −n³rE/2.", "Copper's filled 3d levels lie too high in r²SCAN, which often makes the gap far too narrow, so the electrons' response may be several times too large.", "A direction in square brackets is a lattice vector's.", "The remaining notes are on the crystal's structure and ground state.", "r²SCAN puts Cu's and Ag's filled d levels too high, so such a compound's gap is typically 0.6 to 1.1 eV too narrow, and can close."], "structure": {"cell": {"a": 5.582}, "sites": [["Cu", "3c", 0, 0.5, 0.5], ["V", "1b", 0.5, 0.5, 0.5], ["Se", "4e", 0.2573, 0.2573, 0.2573]], "relaxed_in": "r²SCAN", "starting_structure": "a calculated one from the Materials Project"}, "values": {"largest_r_pm_per_V": 0.21, "largest_n3r_pm_per_V": 4.52, "largest_n3r_over_the_permittivity_along_the_field_pm_per_V": 0.56, "of_the_largest_r": {"light_polarised": "along [111]", "field": "along [111]", "electrons_part_pm_per_V": 0.49, "ions_part_pm_per_V": -0.28, "clamped_permittivity_along_the_field": 8.14, "vibrations_that_give_most": [{"frequency_cm-1": 165, "part_pm_per_V": -0.22, "kinetic_energy": "64% on Cu, 20% on Se and 16% on V"}, {"frequency_cm-1": 138, "part_pm_per_V": -0.17, "kinetic_energy": "51% on Se and 47% on Cu"}, {"frequency_cm-1": 350, "part_pm_per_V": 0.12, "kinetic_energy": "73% on V and 24% on Se"}]}, "r_pm_per_V": {"r41": 0.18}, "electrons_parts_pm_per_V": {"r41": 0.42}, "ions_parts_pm_per_V": {"r41": -0.24}, "refractive_index": 2.78}, "ground_state": {"method": "r²SCAN", "program": "dft", "energy_above_hull_meV_per_atom": 0, "magnetic_order": "none"}, "notes_on_the_results": {"notes": ["The electrons' response keeps r²SCAN's own gap, which is about 1.0 eV on its k-mesh, though a mesh can miss the band edges. The cell is clamped, as above its acoustic resonances, so the part that a piezoelectric strain adds is left out.", "The product n³r is largest for about the same light and field as r.", "The ratio of n³r to the clamped permittivity along the field is largest for about the same light and field as r."]}, "run_times": {"this_property": ["r²SCAN DFPT Raman tensors and χ⁽²⁾ with their ground state (8 atoms, 4×4×4 k-mesh, further k-points of its own for the field's response): 43 s on 16 vCPUs (AMD EPYC).", "r²SCAN DFPT Γ-point phonons, permittivity and Born charges with their ground state (8 atoms, 128 k-points, further k-points of its own for the field's response): 59 s on 4 vCPUs (AMD EPYC 9R45).", "Together these used 15 vCPU-minutes."]}}